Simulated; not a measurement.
{"material": "amorphous Si₂N₂O", "defect": "Co in place of Si", "method": "These results are calculated by density functional theory, in the hybrid HSE06 unless a key names another functional. The film is modelled by 6 periodic cells, with no surface, which were chosen from 32 for a low energy, a wide gap and few dangling bonds. First the learned potential PET-MAD-S 1.6 quenched 1 from the melt at about 60 K/ps, with springs to keep hot anions from pairing; learned NEP potentials quenched 5 from the melt at about 4 K/ps and a chosen density, with springs against gas molecules, and the learned PET-MAD-S 1.6 annealed those. r²SCAN then aged each by keeping whichever of over 100 local disturbances lowered it, and r²SCAN+rVV10 relaxed it to zero stress. Plain r²SCAN then relaxed its atoms once more. Each site is a random Si atom of a cell. The film only relaxes about the defect, and isn't melted or annealed with it, so an impurity that was there during growth may be bonded otherwise. Our plane-wave PAW DFT code relaxed each charge at fixed volume and spin, first in r²SCAN (500 eV) from distorted starts and from the neighbouring charges' structures, and then in HSE06 (450 eV) from the best of those, at the k-point (¼, ¼, ¼), with Γ too for the band edges. Spin–orbit coupling and zero-point motion are left out. Charged cells have Kumagai and Oba's correction, and vertical levels that of Gake et al., both in our own code, with the film's dielectric constants from perturbation theory in r²SCAN, at Γ in one to three of its cells. A carrier that is trapped away from the defect gets a point charge of its own, even in a neutral cell. Where such a neutral has one pair and no spin, the defect's point charge is shifted by the dipole of the ions' moves. With a distant carrier the correction is rough, and can be off by more than the error stated below.", "known_error": "In our tests, mostly on vacancies, H and main-group guests in oxides and nitrides, a site's thermodynamic level in HSE06 moved by 0.05 eV in VASP at the same structures (root mean square), by 0.2 in a cell four times as large, and by 0.2 with 60% more starts, which moved a mean of six sites by 0.1. Most hardly moved, and a few by 1 eV or more. Those starts moved HSE06's vertical levels by 0.4 eV, and formation energies in both HSE06 and r²SCAN by 0.2, apart from two sites in Si₃N₄. Where we compared them, HSE06's gaps of such cells lay from about 1.5 eV under measured ones (SiO₂ and AlN) to about 1 over (Nb₂O₅), so whether a level near an edge is in a real film's gap isn't settled.", "check_against_measurements": "We found no measured level of an identified defect in an amorphous nitride. In HSE06, eleven vertical levels in amorphous oxides were 0.9 eV from measured absorption, photoemission and detrapping energies (root mean square), which misses our bar of 0.6, though an absorption also has the attraction that these leave out. The error in a change was 1.2 eV, against 2.1 for predicting none. HSE06's thermodynamic levels in two silicate glasses failed against redox potentials in melts: under 80% of pairs were in order, and changes were worse than predicting none. A melt compensates each charge and these cells don't, and the errors follow the defect's charge, by about 1 eV for each unit.", "definitions": "A level is the Fermi level at which two relaxed charges are equal in energy, whatever barrier lies between them. A vertical level keeps the atoms of its first charge, and has no attraction between electron and hole. Each method's edges are its own highest filled and lowest empty levels of the same cell with nothing added. They can be tail states, and they and the film's own traps can lie on the miscoordinated atoms that a fast quench leaves. U is the level at which a charge gains an electron less that at which it loses one. It is given only at sites where every carrier is on or beside the defect, and the spin on the Co changes in both steps with no bond between anions made or broken, so its mean needn't be the difference of the mean levels. A carrier counts as spread if under about half of it lies in a sphere of 15 atoms' volume. So small a cell can't hold a shallow, hydrogen-like state. A state with no unpaired electron is spin-restricted. Some vertical levels' final states were also tried with two unpaired electrons, of parallel or opposed spins, and the lowest that is on or beside the defect counts. Each method has its own state of each charge, which is the lowest that it found before any correction, except that one with a spread carrier has to be 0.7 eV lower to count, and one with a carrier trapped elsewhere 0.5 eV. Charges that weren't tried can be lower, as the film itself can trap further carriers. A bond is any contact within 0.45 Å of the covalent radii's sum that no third atom bridges at over 80°. But two cations, or two anions, that have two N or O neighbours in common count as bonded only if they share a filled orbital near the gap. Formation energies have the Fermi level at the method's own valence edge, and exchange atoms with fcc Co and Si. They leave out what the glass itself gained, where undoing the defect shows a gain. If the Co held all the change, its formal valence would be the charge plus 4.", "charges_tried": ["+1", "0", "−1", "−2"], "charges_left_out_as_too_large_for_the_cell": ["−3"], "sites": 6, "levels": [{"charges": "+1/0", "above_valence_edge_in_hse06_ev": null, "below_conduction_edge_in_hse06_ev": null, "above_valence_edge_by_site_in_hse06_ev": [0.0, 0.56, -0.01, null, -0.15, 0.59], "above_valence_edge_where_all_carriers_are_on_or_beside_the_defect_in_hse06_ev": {"mean": 0.25, "standard_deviation": 0.38, "sites": 4}, "above_valence_edge_in_r2scan_ev": null, "notes_on_hse06": ["At 3 of the 6 sites it lies below the valence edge, so charge +1 is at best metastable.", "At 2 of the 6 sites the spin changes on the atoms beside the Co, and hardly on the Co itself.", "At 1 of the 6 sites a carrier lies mainly on the film's atoms beyond the defect's first neighbours at charge +1 and 0, in a trap that the film has anyway or that the defect made.", "At 1 of the 6 sites there is no value, as at charge +1 two holes may do better in the bond that they make in the cell with nothing added, which the search didn't settle."]}, {"charges": "0/−1", "above_valence_edge_in_hse06_ev": {"mean": 0.97, "standard_deviation": 0.43, "sites": 6}, "below_conduction_edge_in_hse06_ev": {"mean": 3.72, "standard_deviation": 0.55, "sites": 6}, "above_valence_edge_by_site_in_hse06_ev": [0.77, 1.37, 0.68, 0.4, 1.06, 1.53], "above_valence_edge_where_all_carriers_are_on_or_beside_the_defect_in_hse06_ev": {"mean": 1.03, "standard_deviation": 0.46, "sites": 5}, "above_valence_edge_in_r2scan_ev": {"mean": 0.65, "standard_deviation": 0.43, "sites": 6}, "notes_on_hse06": ["At 3 of the 6 sites the spin changes on the atoms beside the Co, and hardly on the Co itself.", "At 1 of the 6 sites a carrier lies mainly on the film's atoms beyond the defect's first neighbours at charge 0, in a trap that the film has anyway or that the defect made."]}, {"charges": "−1/−2", "above_valence_edge_in_hse06_ev": {"mean": 2.26, "standard_deviation": 0.53, "sites": 6}, "below_conduction_edge_in_hse06_ev": {"mean": 2.43, "standard_deviation": 0.53, "sites": 6}, "above_valence_edge_by_site_in_hse06_ev": [2.47, 2.73, 1.93, 2.58, 1.33, 2.5], "above_valence_edge_in_r2scan_ev": {"mean": 1.98, "standard_deviation": 0.52, "sites": 6}}, {"charges": "+1/−1", "above_valence_edge_in_hse06_ev": null, "below_conduction_edge_in_hse06_ev": null, "above_valence_edge_by_site_in_hse06_ev": [0.38, 0.96, 0.34, null, 0.46, 1.06], "above_valence_edge_where_all_carriers_are_on_or_beside_the_defect_in_hse06_ev": {"mean": 0.72, "standard_deviation": 0.35, "sites": 4}, "above_valence_edge_in_r2scan_ev": null, "notes_on_hse06": ["At 1 of the 6 sites a carrier lies mainly on the film's atoms beyond the defect's first neighbours at charge +1, in a trap that the film has anyway or that the defect made.", "At 1 of the 6 sites there is no value, as at charge +1 two holes may do better in the bond that they make in the cell with nothing added, which the search didn't settle."]}], "vertical_levels": [{"from_charge": "+1", "to_charge": "0", "above_valence_edge_in_hse06_ev": {"mean": 1.4, "standard_deviation": 0.84, "sites": 4}, "below_conduction_edge_in_hse06_ev": {"mean": 3.38, "standard_deviation": 1.01, "sites": 4}, "above_valence_edge_by_site_in_hse06_ev": [0.75, 2.62, null, null, 0.92, 1.3], "notes_on_hse06": ["At 2 of the 6 sites there is no value, as a carrier lay away from the defect, the orbital nearest the gap wasn't the defect's, the changed state wasn't found on it, a calculation failed, or a relaxed state is in doubt. Any mean leaves such sites out."]}, {"from_charge": "0", "to_charge": "+1", "above_valence_edge_in_hse06_ev": {"mean": -0.22, "sites": 1}, "below_conduction_edge_in_hse06_ev": {"mean": 4.84, "sites": 1}, "above_valence_edge_by_site_in_hse06_ev": [null, null, null, null, null, -0.22], "notes_on_hse06": ["At 5 of the 6 sites there is no value, as a carrier lay away from the defect, the orbital nearest the gap wasn't the defect's, the changed state wasn't found on it, a calculation failed, or a relaxed state is in doubt. Any mean leaves such sites out.", "At 1 of the 6 sites it lies within the valence band."]}, {"from_charge": "0", "to_charge": "−1", "above_valence_edge_in_hse06_ev": {"mean": 2.29, "standard_deviation": 1.08, "sites": 5}, "below_conduction_edge_in_hse06_ev": {"mean": 2.49, "standard_deviation": 1.17, "sites": 5}, "above_valence_edge_by_site_in_hse06_ev": [1.7, 2.19, null, 1.21, 4.07, 2.26], "notes_on_hse06": ["At 1 of the 6 sites there is no value, as a carrier lay away from the defect, the orbital nearest the gap wasn't the defect's, the changed state wasn't found on it, or a calculation failed. Any mean leaves such sites out."]}, {"from_charge": "−1", "to_charge": "0", "above_valence_edge_in_hse06_ev": {"mean": 0.44, "standard_deviation": 0.37, "sites": 3}, "below_conduction_edge_in_hse06_ev": {"mean": 4.36, "standard_deviation": 0.6, "sites": 3}, "above_valence_edge_by_site_in_hse06_ev": [0.17, 0.28, null, null, null, 0.86], "notes_on_hse06": ["At 3 of the 6 sites there is no value, as a carrier lay away from the defect, the orbital nearest the gap wasn't the defect's, the changed state wasn't found on it, or a calculation failed. Any mean leaves such sites out."]}, {"from_charge": "−1", "to_charge": "−2", "above_valence_edge_in_hse06_ev": {"mean": 3.19, "standard_deviation": 0.79, "sites": 6}, "below_conduction_edge_in_hse06_ev": {"mean": 1.5, "standard_deviation": 0.81, "sites": 6}, "above_valence_edge_by_site_in_hse06_ev": [3.19, 3.67, 2.63, 3.37, 2.01, 4.26]}, {"from_charge": "−2", "to_charge": "−1", "above_valence_edge_in_hse06_ev": {"mean": 1.45, "standard_deviation": 0.52, "sites": 6}, "below_conduction_edge_in_hse06_ev": {"mean": 3.24, "standard_deviation": 0.52, "sites": 6}, "above_valence_edge_by_site_in_hse06_ev": [1.75, 1.85, 1.24, 1.78, 0.49, 1.57]}], "u_by_charge_in_hse06_ev": {"−1": {"mean": 1.36, "sites": 1}}, "states_in_hse06": [{"charge": "+1", "sites_by_where_its_carriers_lie": null, "sites_where_it_is_the_lowest_of_the_charges_tried_somewhere_in_the_gap": 2, "sites_where_the_lowest_charge_is_unknown_as_one_has_no_energy": 1, "sites_by_unpaired_electrons": null, "sites_by_element_with_most_spin": null, "sites_with_a_new_bond_between_anions": null, "the_guests_spin_and_bonds_are_of": null, "spin_on_the_added_Co_where_the_state_has_unpaired_electrons": null, "bonds_of_the_added_Co": null, "formation_energy_in_r2scan_ev": null}, {"charge": "0", "sites_by_where_its_carriers_lie": {"on or beside the defect": 5, "some trapped elsewhere in the film": 1}, "sites_where_it_is_the_lowest_of_the_charges_tried_somewhere_in_the_gap": 5, "sites_where_the_lowest_charge_is_unknown_as_one_has_no_energy": 1, "sites_by_unpaired_electrons": {"5": 4, "3": 1, "1": 1}, "sites_by_element_with_most_spin": {"Co": 6}, "sites_with_a_new_bond_between_anions": {"N–O": 1}, "the_guests_spin_and_bonds_are_of": "the 5 of these sites with no carrier elsewhere", "spin_on_the_added_Co_where_the_state_has_unpaired_electrons": {"mean": 2.74, "standard_deviation": 0.6, "sites": 5}, "bonds_of_the_added_Co": {"N": {"mean_number": 3.2, "mean_length_angstrom": 1.98}, "O": {"mean_number": 1.2, "mean_length_angstrom": 1.93}}, "formation_energy_in_r2scan_ev": {"mean": 5.23, "standard_deviation": 0.77, "sites": 6}}, {"charge": "−1", "sites_by_where_its_carriers_lie": {"on or beside the defect": 6}, "sites_where_it_is_the_lowest_of_the_charges_tried_somewhere_in_the_gap": 5, "sites_where_the_lowest_charge_is_unknown_as_one_has_no_energy": 1, "sites_by_unpaired_electrons": {"4": 5, "2": 1}, "sites_by_element_with_most_spin": {"Co": 6}, "spin_on_the_added_Co_where_the_state_has_unpaired_electrons": {"mean": 2.85, "standard_deviation": 0.49, "sites": 6}, "bonds_of_the_added_Co": {"N": {"mean_number": 3.3, "mean_length_angstrom": 1.94}, "O": {"mean_number": 1.0, "mean_length_angstrom": 1.98}}, "formation_energy_in_r2scan_ev": {"mean": 5.88, "standard_deviation": 0.69, "sites": 6}}, {"charge": "−2", "sites_by_where_its_carriers_lie": {"on or beside the defect": 6}, "sites_where_it_is_the_lowest_of_the_charges_tried_somewhere_in_the_gap": 5, "sites_where_the_lowest_charge_is_unknown_as_one_has_no_energy": 1, "sites_by_unpaired_electrons": {"3": 6}, "sites_by_element_with_most_spin": {"Co": 6}, "spin_on_the_added_Co_where_the_state_has_unpaired_electrons": {"mean": 2.65, "standard_deviation": 0.04, "sites": 6}, "bonds_of_the_added_Co": {"N": {"mean_number": 3.2, "mean_length_angstrom": 2.0}, "O": {"mean_number": 1.0, "mean_length_angstrom": 2.01}}, "formation_energy_in_r2scan_ev": {"mean": 7.86, "standard_deviation": 1.13, "sites": 6}}], "film": {"cells": 6, "atoms_in_a_cell": {"N": 44, "O": 22, "Si": 44}, "atoms_of_all_its_cells_by_number_of_bonds_in_r2scan": {"N": {"2": 3, "3": 257, "4": 4}, "O": {"2": 128, "3": 4}, "Si": {"4": 259, "5": 5}}, "density_in_r2scan_rvv10_g_per_cm3": 2.84, "static_dielectric_constant_in_r2scan": 6.31, "electronic_dielectric_constant_in_r2scan": 3.33, "gap_in_hse06_ev": 4.68, "gap_in_r2scan_ev": 3.73, "cells_found_to_trap_one_hole_stably_with_nothing_added_in_hse06": "6 of 6", "level_of_that_hole_above_valence_edge_in_hse06_ev": {"mean": 0.44, "standard_deviation": 0.3, "sites": 6}, "cells_found_to_trap_one_electron_stably_with_nothing_added_in_hse06": "6 of 6", "level_of_that_electron_above_valence_edge_in_hse06_ev": {"mean": 3.75, "standard_deviation": 0.5, "sites": 6}}, "run_times": ["a batch of r²SCAN relaxations in our DFT code, 106 runs (110 atoms): 11 to 943 s each on 16 vCPUs (AMD EPYC, Intel Xeon).", "a batch of r²SCAN single points in our DFT code, 6 runs (110 atoms): 8 to 13 s each on 16 vCPUs (AMD EPYC).", "a batch of HSE06 relaxations in our DFT code, 37 runs (110 atoms): 52 to 3,475 s each on 16 vCPUs (AMD EPYC).", "a batch of HSE06 single points in our DFT code, 12 runs (110 atoms): 23 to 1,102 s each on 16 vCPUs (AMD EPYC).", "a further r²SCAN relaxation in our DFT code, 29 runs (110 atoms): 139 to 702 s each on 4 vCPUs (Intel Xeon).", "a further r²SCAN relaxation in our DFT code, 2 runs (110 atoms): 39 to 54 s each on 16 vCPUs (Intel Xeon).", "a further HSE06 relaxation in our DFT code, 9 runs (110 atoms): 179 to 1,272 s each on 8 vCPUs (Intel Xeon).", "a further HSE06 relaxation in our DFT code, 3 runs (110 atoms): 95 to 611 s each on 16 vCPUs (Intel Xeon).", "a further HSE06 single point in our DFT code (110 atoms): 249 s on 16 vCPUs (Intel Xeon).", "a further r²SCAN relaxation in our DFT code, 2 runs (110 atoms): 242 to 276 s each on 5 vCPUs (Intel Xeon).", "a further r²SCAN relaxation in our DFT code (110 atoms): 236 s on 6 vCPUs (Intel Xeon).", "a further HSE06 single point in our DFT code, 3 runs (110 atoms): 417 to 608 s each on 8 vCPUs (Intel Xeon)."]}